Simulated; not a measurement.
{"formula": "EuVO4", "space_group": "I4_1/amd", "property": "relaxed structure and ground state", "method": {"name": "r²SCAN+D4", "program": "dft", "in_general": "The crystal is relaxed with density functional theory in a plane-wave PAW code, using r²SCAN+D4, with spin. That is r²SCAN, a meta-GGA functional, with the D4 correction for dispersion forces. DFT starts from a learned potential's guess (PET-MAD or PET-OMat) where that lies near the starting structure, and from the starting structure too where the guess goes far. A few collinear magnetic orders are tried wherever a moment survives, and the relaxation keeps the starting symmetry unless such an order lowers it. All this is at 0 K, for perfectly ordered crystals, without zero-point energy, spin–orbit coupling or a Hubbard U. D4 adds an attraction between pairs of atoms, whose strength goes by their elements, their numbers of neighbours and their estimated charges, and a term for triples. For many elements the pairs' strength can change abruptly with the number of neighbours, which put steps of up to 40 meV per atom in the energies of their measured crystals as we scaled the cells. Such steps turned up with Be, Na, Mg, K, Ca, Cr, Mn, Fe, Co, Ni, Rb, Sr, Tc, Ru, Pd, In, Sn, Cs, Ba, Eu, Re, Os, Tl and Pb, though seldom with some of them. Smaller ones, of up to about 7 meV per atom, also turned up with some of the other elements, most often Mo and W.", "caveats": ["r²SCAN puts Eu's filled 4f levels too high, which narrows the gap of a compound of divalent Eu or closes it, and its volume can be 5% too small. It also binds trivalent Eu too weakly, by about 0.6 eV for each Eu atom beyond its usual error, in our test against measurement."]}, "notes": ["r²SCAN puts Eu's filled 4f levels too high, which narrows the gap of a compound of divalent Eu or closes it, and its volume can be 5% too small. It also binds trivalent Eu too weakly, by about 0.6 eV for each Eu atom beyond its usual error, in our test against measurement.", "The dispersion term of r²SCAN+D4 can change abruptly with an atom's number of neighbours. As we scaled measured crystals' cells, this put steps of up to 4 meV per atom in the energies of some with Eu. We didn't check this crystal or its elements' references for such a step. One could make its cell and energy wrong."], "caution": "Some of these results are doubtful; see the notes after them.", "values": {"volume_Å3_per_atom": 13.82, "density_g_per_cm3": 5.34, "formation_energy_eV_per_atom": -3.023, "band_gap_eV": 0.52, "least_direct_gap_eV": 0.54, "magnetic_order": "ferromagnetic", "net_spin_moment_μB_per_formula_unit": 6.0, "largest_atomic_spin_moment_μB": 5.93}, "structure": {"origin_choice": 2, "cell": {"a": 7.226, "c": 6.352}, "sites": [["Eu", "4a", 0, 0.75, 0.125], ["V", "4b", 0, 0.25, 0.375], ["O", "16h", 0, 0.0682, 0.2036]], "relaxed_in": "r²SCAN+D4", "starting_structure": "a calculated one from the Materials Project", "before_relaxation": {"space_group": "I4_1/amd", "origin_choice": 2, "cell": {"a": 7.295, "c": 6.402}, "sites": [["Eu", "4a", 0, 0.75, 0.125], ["V", "4b", 0, 0.25, 0.375], ["O", "16h", 0, 0.0685, 0.2043]]}}, "notes_on_the_results": {"notes": ["Relaxed EuVO₄: space group I4_1/amd, 12 atoms in the primitive cell, 13.82 Å³ per atom, 5.34 g/cm³", "Neighbours: Eu has 8 O (4 at 2.35 and 4 at 2.47 Å) [distorted EuO₈ triangular dodecahedron]. V has 4 O at 1.71 Å [VO₄ tetrahedron, angles 101 to 114°]. O has 1 V at 1.71 Å and 2 Eu at 2.35 and 2.47 Å. The shortest Eu–V distance is 3.18 Å, Eu–Eu 3.95 Å and V–V 3.95 Å.", "Formation energy: −3.023 eV per atom, from distorted bcc Eu (space group Cmme, antiferromagnetic in r²SCAN+D4), bcc V (space group Im-3m) and O₂ molecules.", "A moment of about 6 μB marks Eu as trivalent, or nearly so. The real trivalent ion has no moment in its ground state, since its orbital moment, which is left out here, cancels its spin. r²SCAN+D4 also puts its one empty majority-spin 4f level at or just above the Fermi level, which closes any real gap or makes it far too narrow.", "Magnetism: undecided, since the lowest states are too close to rank with confidence. One has opposed spins and no net moment, and the results here are for another, which is ferromagnetic, with a net moment of 6.00 μB per formula unit (μ₀M = 0.843 T). The moments within atomic spheres, whose radii are about 0.4 of each atom's shortest bond and so grow with it, are Eu 5.93 μB.", "This is the lowest state found from 22 collinear starts. On one structure close to the final one, rougher runs with fewer k-points give the states these energies in meV per Eu, by the share of Eu–Eu pairs that are opposed: all at 3.95 Å and none at 6.04 Å, −0.1; parallel, 0; 3/4 at 3.95 Å and half at 6.04 Å, 0.0; half at 3.95 Å and none at 6.04 Å, +0.1. With each relaxed and with the full k-points, the best other state lies within 0.1 meV per Eu of it. The gap depends on the order: in r²SCAN+D4 and on the same k-points, the other state, with opposed spins and no net moment, has a gap that is 0.17 eV wider. The list leaves out further states, from +0.3 up.", "The starting symmetry leaves electrons in a partly filled degenerate level, so strains that split it were tried too, and led to this state.", "Parallel spins gain 187 meV per Eu on leaving the crystal's symmetry, under which the electrons share a degenerate level's orbitals equally. That comes from filling some of those orbitals rather than others, together with the distortion, and mostly from the filling if the atoms hardly move.", "Spin–orbit coupling, which is left out here, splits an f shell's levels by itself, so the real crystal may have no such gain and no such distortion.", "That distortion strains the crystal by up to 0.6% and shifts atoms by up to 0.02 Å, which is averaged out in the structure above.", "Band gap (r²SCAN+D4): 0.52 eV, indirect, from a point near k = (0, 0, 0.72) to a point near k = (0, 0, 0.44). At their nearest, the two edges' k-points lie 0.28 Å⁻¹ apart. Both edges belong to the majority spin. The least direct gap within one spin is 0.54 eV, at a point near k = (0, 0, 0.53). Here k is in the reciprocal axes of the conventional cell."], "on_the_method": {"caveats": ["A moment of about 6 μB marks Eu as trivalent, or nearly so. The real trivalent ion has no moment in its ground state, since its orbital moment, which is left out here, cancels its spin. r²SCAN+D4 also puts its one empty majority-spin 4f level at or just above the Fermi level, which closes any real gap or makes it far too narrow."]}}, "run_times": {"this_calculation": ["r²SCAN+D4 single point, 12 runs (spin-polarised): from 17 s (12 atoms, 5×5×5 k-mesh, light settings) to 4.0 min (24 atoms, 54 k-points, light settings) on 4 vCPUs, summing to 14 min.", "r²SCAN+D4 single point, 3 runs (spin-polarised): from 33 s (12 atoms, 8×8×8 k-mesh) to 62 s (24 atoms, 64 k-points, light settings) on 16 vCPUs (Intel Xeon), summing to 2.5 min.", "r²SCAN+D4 relaxation (12 atoms, 6×6×6 k-mesh, spin-polarised, 6 steps): 46 s on 16 vCPUs (Intel Xeon).", "r²SCAN+D4 single point, 5 runs (24 atoms, spin-polarised, light settings): from 8 s (36 k-points) to 36 s (48 k-points) on 16 vCPUs, summing to 97 s.", "r²SCAN+D4 single point, 12 runs (12 atoms, spin-polarised): from 16 s (4×4×4 k-mesh, light settings) to 40 s (240 k-points) on 4 vCPUs (Intel Xeon), summing to 5.0 min.", "r²SCAN+D4 relaxation, 3 runs (spin-polarised): from 17 s (12 atoms, 5×5×5 k-mesh, 7 steps) to 70 s (24 atoms, 63 k-points, 5 steps) on 16 vCPUs, summing to 1.8 min.", "r²SCAN+D4 single point with band energies, 3 runs (12 atoms, 240 k-points, spin-polarised): from 7 s (bands at 10 k-points) to 15 s (bands at 151 k-points) on 16 vCPUs, summing to 33 s.", "Together these used 3.2 vCPU-hours."]}}